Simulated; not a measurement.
{"formula": "Zr5ZnBi3", "space_group": "P6_3/mcm", "property": "relaxed structure and formation energy", "method": {"name": "r²SCAN", "program": "dft", "known_error": "On compounds other than oxides and halides in our tests, it missed measured formation enthalpies by 0.06 eV per atom and volumes by 1.6% on average. Its competing phases and elements may have used any of our builds. Put on one zero, their energies agreed within 0.13 meV per atom in nine of ten, but about one magnetic run in fifty ended in another state."}, "notes": ["A learned potential took the relaxation's first steps, and DFT finished it. No distortion of lower symmetry was looked for, except any that an order of spins or orbitals brings, so the crystal may be unstable against one.", "The values with spin–orbit coupling rest on a further run, with no atom moved. All the others leave it out. In our tests on four compounds of Pb, formation energies lay 0.12 eV per atom below measured enthalpies on average without the coupling, and 0.03 below with it.", "The hull is built from a list of measured and predicted phases of these elements, in the same method. Most of those were relaxed by a learned potential and then loosely by DFT, which in a few left the potential's cell as it was.", "In our tests the cohesive energies of 22 transition metals missed by 0.4 eV per atom on average, and a compound carries its elements' errors in proportion.", "Without spin–orbit coupling, which lowers free atoms of Tl, Pb, Bi and Po, the cohesive energy is too high.", "The states at the Fermi level are averaged over about 0.1 eV.", "A label such as Zr1 counts that element's sites, in the structure's order.", "The formation energy is relative to ω-Zr (lower in r²SCAN than its usual form), hcp Zn and rhombohedral Bi.", "Our list of phases has no other structure of this formula, so none was compared."], "values": {"formation_energy_eV_per_atom": -0.519, "energy_above_hull_meV_per_atom": 0, "cohesive_energy_eV_per_atom": 4.6, "band_gap_eV": 0.0, "states_at_fermi_level_per_eV_per_atom": 0.44, "unenhanced_sommerfeld_coefficient_mJ_per_K2_per_mol_of_atoms": 1.04, "density_g_per_cm3": 9.58, "volume_Å3_per_atom": 22.12, "magnetic_order": "none", "formation_energy_with_spin_orbit_eV_per_atom": -0.484, "band_gap_with_spin_orbit_eV": 0.0, "states_at_fermi_level_with_spin_orbit_per_eV_per_atom": 0.46, "dimensions_of_bonding": 3, "is_polar": false, "nearest_neighbours_Å": {"Zr–Zn": 2.76, "Zr–Zr": 2.96, "Zr–Bi": 3.01}, "neighbours": {"Zr1": "8 Zr (2 at 2.96 and 6 at 3.60 Å) and 6 Bi at 3.11 Å", "Zr2": "2 Zn at 2.76 Å, 5 Bi (2 at 3.01, 1 at 3.09 and 2 at 3.15 Å) and 8 Zr (4 at 3.60 and 4 at 3.77 Å)", "Zn": "6 Zr at 2.76 Å and 2 Zn at 2.96 Å", "Bi": "9 Zr at 3.01 to 3.15 Å and 2 Bi at 3.58 Å"}, "shortest_distances_of_other_pairs_Å": {"Zn–Bi": 3.71}, "lowest_mixture_of_other_formulas": [{"formula": "Zr10Bi7", "space_group": "P-31m", "share_of_atoms": 0.766, "formation_energy_eV_per_atom": -0.463, "structure_is_by_analogy": true}, {"formula": "ZrZn2", "space_group": "Fd-3m", "share_of_atoms": 0.153, "formation_energy_eV_per_atom": -0.374, "structure_is_from": "the Materials Project"}, {"formula": "Zr6ZnBi2", "space_group": "P-62m", "share_of_atoms": 0.081, "formation_energy_eV_per_atom": -0.413, "structure_is_from": "OQMD"}], "energy_above_that_mixture_meV_per_atom": -74}, "structure": {"cell": {"a": 8.81, "c": 5.925}, "sites": [["Zr", "4d", "1/3", "2/3", 0], ["Zr", "6g", 0.2638, 0, 0.25], ["Zn", "2b", 0, 0, 0], ["Bi", "6g", 0.6142, 0, 0.25]], "relaxed_in": "r²SCAN", "before_relaxation": {"source": "a guess, made by putting other elements into another crystal's structure, and relaxing or resizing it with learned potentials", "space_group": "P6_3/mcm", "cell": {"a": 8.825, "c": 5.958}, "sites": [["Zr", "4d", "1/3", "2/3", 0], ["Zr", "6g", 0.2639, 0, 0.25], ["Zn", "2b", 0, 0, 0], ["Bi", "6g", 0.6144, 0, 0.25]]}}, "notes_on_the_results": {"notes": ["The relaxed crystal is itself among the listed phases, one built by analogy with a form of Zr₅ZnSb₃.", "No lower state came from starting with parallel or opposed spins."]}, "run_times": {"relaxation_and_ground_state": ["The learned potential PET-MAD, first guess at the structure, which DFT may not use (18 atoms): 9 s on 4 vCPUs (Intel Xeon).", "r²SCAN single point, 6 runs (18 atoms): from 14 s (96 k-points, light settings) to 29 s (96 k-points, spin-polarised, light settings) on 4 vCPUs, summing to 2.5 min.", "r²SCAN single point, 6 runs (18 atoms): from 11 s (324 k-points) to 25 s (96 k-points, spin-polarised, light settings) on 16 vCPUs (AMD EPYC), summing to 1.7 min.", "r²SCAN relaxation (18 atoms, 175 k-points, 5 steps): 14 s on 16 vCPUs (AMD EPYC).", "r²SCAN single point with band energies (18 atoms, 175 k-points, bands at 78 k-points): 17 s on 16 vCPUs (AMD EPYC).", "r²SCAN single point with density of states (18 atoms, 80 k-points, 640-point k-mesh for the density of states): 11 s on 16 vCPUs (AMD EPYC).", "r²SCAN+SOC single point with density of states (18 atoms, 80 k-points, 640-point k-mesh for the density of states): 41 s on 16 vCPUs (AMD EPYC).", "Together these used 60 vCPU-minutes."]}}